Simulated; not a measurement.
{"formula": "CuZnP2O7", "space_group": "P2_1/c", "property": "relaxed structure and formation energy", "method": {"name": "r²SCAN", "program": "dft", "known_error": "On oxides and halides in our tests, it missed measured formation enthalpies by 0.07 eV per atom and volumes by 1% on average. Its competing phases and elements may have used any of our builds. Put on one zero, their energies agreed within 0.13 meV per atom in nine of ten, but about one magnetic run in fifty ended in another state."}, "notes": ["A learned potential took the relaxation's first steps, and DFT finished it. No distortion of lower symmetry was looked for, except any that an order of spins or orbitals brings, so the crystal may be unstable against one.", "The hull is built from a list of measured and predicted phases of these elements, in the same method. Most of those were relaxed by a learned potential and then loosely by DFT, which in a few left the potential's cell as it was.", "In our tests the cohesive energies of 22 transition metals missed by 0.4 eV per atom on average, and a compound carries its elements' errors in proportion.", "A label such as P1 counts that element's sites, in the structure's order.", "The formation energy is relative to fcc Cu, hcp Zn, black P (measured enthalpies usually start from red P or else from white P, which lies higher) and O₂ molecules.", "r²SCAN can choose the wrong magnetic order, or give one to a crystal that really has none."], "caution": "Some of these results are doubtful; see the notes after them.", "values": {"formation_energy_eV_per_atom": -2.003, "energy_above_hull_meV_per_atom": 0, "cohesive_energy_eV_per_atom": 4.91, "band_gap_eV": 1.72, "gap_is_direct": false, "least_direct_gap_eV": 1.78, "density_g_per_cm3": 4.21, "volume_Å3_per_atom": 10.85, "magnetic_order": "antiferromagnetic", "kind_of_order_is_decided_in_this_method": true, "net_moment_μB_per_formula_unit": 0.0, "dimensions_of_bonding": 3, "is_polar": false, "nearest_neighbours_Å": {"P–O": 1.5, "Cu–O": 1.92, "Zn–O": 2.01}, "neighbours": {"Cu": "5 O (4 at 1.92 to 1.99 and 1 at 2.43 Å)", "Zn": "6 O at 2.01 to 2.33 Å [ZnO₆ octahedron, uneven bonds, angles 76 to 112°]", "P1 and P2": "4 O at 1.50 to 1.60 Å", "O1": "1 P at 1.53 Å, 1 Cu at 1.93 Å (P–O–Cu 124°) and 1 Zn at 2.33 Å", "O2": "1 P at 1.51 Å, 1 Zn at 2.01 Å (P–O–Zn 147°) and 1 Cu at 2.43 Å", "O3 and O5": "1 P at 1.54 Å, 1 Cu at 1.97 to 1.99 Å and 1 Zn at 2.08 Å", "O4": "2 P at 1.59 and 1.60 Å (143° apart)", "O6": "1 P at 1.50 Å and 1 Cu at 1.92 Å (P–O–Cu 154°)", "O7": "1 P at 1.52 Å and 2 Zn at 2.04 and 2.14 Å"}, "shortest_distances_of_other_pairs_Å": {"Cu–Zn": 3.12, "Zn–Zn": 3.28}, "lowest_mixture_of_other_formulas": [{"formula": "Cu2P2O7", "space_group": "C2/c", "share_of_atoms": 0.5, "formation_energy_eV_per_atom": -1.811, "structure_is_from": "the Materials Project"}, {"formula": "Zn2P2O7", "space_group": "Pbcm", "share_of_atoms": 0.5, "formation_energy_eV_per_atom": -2.188, "structure_is_from": "the Materials Project"}], "energy_above_that_mixture_meV_per_atom": -3}, "structure": {"cell": {"a": 6.898, "b": 8.224, "c": 9.055, "beta": 111.68}, "sites": [["Cu", "4e", 0.216, 0.0593, 0.3427], ["Zn", "4e", 0.2646, 0.0655, 0.8941], ["P", "4e", 0.046, 0.7266, 0.9744], ["P", "4e", 0.4475, 0.7334, 0.2626], ["O", "4e", 0.0037, 0.5881, 0.8538], ["O", "4e", 0.0699, 0.6103, 0.407], ["O", "4e", 0.1202, 0.2347, 0.4503], ["O", "4e", 0.257, 0.671, 0.1107], ["O", "4e", 0.3693, 0.2418, 0.2953], ["O", "4e", 0.4003, 0.6047, 0.8173], ["O", "4e", 0.4818, 0.5982, 0.3844]], "relaxed_in": "r²SCAN", "before_relaxation": {"source": "a calculated one from the Alexandria database", "space_group": "P2_1/c", "cell": {"a": 6.985, "b": 8.316, "c": 9.208, "beta": 110.66}, "sites": [["Cu", "4e", 0.2194, 0.0589, 0.3457], ["Zn", "4e", 0.2689, 0.0659, 0.9002], ["P", "4e", 0.0522, 0.728, 0.9788], ["P", "4e", 0.4477, 0.7349, 0.2634], ["O", "4e", 0.0128, 0.5897, 0.861], ["O", "4e", 0.0759, 0.6094, 0.4122], ["O", "4e", 0.1176, 0.2358, 0.4486], ["O", "4e", 0.258, 0.6745, 0.1159], ["O", "4e", 0.3696, 0.2434, 0.2956], ["O", "4e", 0.4054, 0.6035, 0.8206], ["O", "4e", 0.4816, 0.5989, 0.3829]]}}, "notes_on_the_results": {"notes": ["Through its 5 O, Cu shares edges with 2 Zn, and corners with 5 P. Through its 6 O, Zn shares edges with 2 Cu and 1 Zn, and corners with 6 P. Through its 4 O, P1 shares corners with 3 Cu, 3 Zn and 1 P (P–O–P 143°). Through its 4 O, P2 shares corners with 2 Cu, 3 Zn and 1 P (P–O–P 143°).", "The Zn₂P₂O₇ in the mixture lies 3 meV per atom below a measured form, which is in space group C2/c (COD 2310787).", "Another structure of this formula, one from the Materials Project in space group P-1, lies 2 meV per atom above the crystal, which counts as a tie, and has nearly the same volume.", "The band gap is indirect, from a point near k = (0.47, 0.14, −0.4) to the zone-boundary point k = (0, 0.5, 0). The least direct gap lies at the zone-boundary point k = (0.5, 0.5, −0.5). Here k is in the reciprocal axes of the conventional cell.", "Without a U, the gap in r²SCAN of a compound with moments on an open d shell can be several times too narrow."]}, "run_times": {"relaxation_and_ground_state": ["The learned potential PET-MAD, first guess at the structure, which DFT may not use (44 atoms): 17 s on 4 vCPUs (AMD EPYC).", "r²SCAN single point, 20 runs (spin-polarised): from 14 s (44 atoms, 16 k-points, light settings) to 2.9 min (44 atoms, 90 k-points) on 16 vCPUs, summing to 12 min.", "r²SCAN single point (44 atoms, 16 k-points, light settings): 30 s on 4 vCPUs (Intel Xeon).", "r²SCAN relaxation (44 atoms, 24 k-points, spin-polarised, 6 steps): 55 s on 16 vCPUs (Intel Xeon).", "r²SCAN single point with band energies, 3 runs (44 atoms, 90 k-points, spin-polarised): from 1.7 min (bands at 15 k-points) to 3.2 min (bands at 107 k-points) on 16 vCPUs (Intel Xeon), summing to 6.8 min.", "Together these used 5.2 vCPU-hours."]}}